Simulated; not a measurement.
{"formula": "Ca2SiO4", "space_group": "Pnma", "property": "effective masses", "method": {"name": "r²SCAN without spin–orbit coupling or phonons, as the bare bands' conductivity masses, averaged over each edge's carriers at 300 K", "program": "The DFT code and BoltzTraP2 26.3.1"}, "notes": ["A carrier's mass is the harmonic mean over directions.", "The distance to the next band is the least at one k-point, among the states within 0.1 eV of the edge.", "Coordinates of k are in the reciprocal axes of the conventional cell.", "The remaining notes are on the crystal's structure and ground state.", "The gap in r²SCAN is typically 20 to 30% too narrow, by our tests."], "caution": "Some of these results are doubtful; see the notes after them.", "values": {"electron_mass_mₑ": 0.6, "electron_masses_by_direction_mₑ": {"along b": 0.57, "along a": 0.57, "along c": 0.68}, "electron_density_of_states_mass_mₑ": 0.59, "effective_density_of_conduction_states_at_300_K_per_cm3": 1.1e+19, "conduction_bottom_at": "Γ", "distance_to_the_next_conduction_band_eV": 0.88, "hole_mass_mₑ": 4.4, "hole_masses_by_direction_mₑ": {"along b": 2.1, "along c": 6.8, "along a": 20}, "hole_density_of_states_mass_mₑ": 7.3, "effective_density_of_valence_states_at_300_K_per_cm3": 5e+20, "valence_top_at": "near k = (0, 0, 0.38)", "distance_to_the_next_valence_band_eV": 0.0}, "structure": {"cell": {"a": 11.208, "b": 6.747, "c": 5.075}, "sites": [["Ca", "4a", 0, 0, 0], ["Ca", "4c", 0.2193, 0.25, 0.4904], ["Si", "4c", 0.4036, 0.25, 0.9272], ["O", "4c", 0.0391, 0.25, 0.7027], ["O", "4c", 0.4073, 0.25, 0.2475], ["O", "8d", 0.1623, 0.5555, 0.297]], "relaxed_in": "r²SCAN", "starting_structure": "a measured one from the Crystallography Open Database"}, "ground_state": {"method": "r²SCAN", "program": "dft", "energy_above_hull_meV_per_atom": 0, "magnetic_order": "none"}, "notes_on_the_results": {"on_the_method": {"known_error": "We have no test on bands as narrow as its holes', whose masses depend strongly on the functional, and whose real carriers often hop as small polarons, while in our tests the electrons' masses of 12 semiconductors were 8% off HSE06's."}}, "run_times": {"this_property": ["r²SCAN single point with band energies, 5 runs (28 atoms, 24 k-points): from 8 s (bands at 36 k-points) to 42 s (bands at 320 k-points) on 16 vCPUs, summing to 2.1 min.", "r²SCAN single point with band energies (28 atoms, 24 k-points, bands at 1 k-point): 8 s on 4 vCPUs (AMD EPYC).", "BoltzTraP2, band interpolation and Boltzmann transport (28 atoms, 12 bands, 304 irreducible k-points): 6 s on 4 vCPUs (AMD EPYC).", "Together these used 35 vCPU-minutes."]}}